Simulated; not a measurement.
{"material": "amorphous SiO₂/largely crystalline HfO₂ with an oxide layer of 50% Yb and 50% Zr, at 3.6×10¹⁴ cations/cm²", "family": "thinner and thicker dipole layers between amorphous silica and largely crystalline hafnia", "design": {"dopant": "Zr", "codopant": "Yb", "share": 50, "cations": 4}, "added_cations_1e14_per_cm2": {"Yb": 1.81, "Zr": 1.81}, "method": "Learned potentials made this structure. NEP89 quenched the two films, and PET-MAD relaxed them, and then, with every mass set to 25 u, melted the middle of the stack at 5000 K, held it at 3200 K for 4.5 ps, cooled it to 1400 K in 9 ps and then to 100 K, and relaxed it. r²SCAN in VASP at 420 eV (PAW, Γ point, dipole correction) then relaxed it for up to 12 steps, towards 0.12 eV/Å. Atoms tagged 0 stayed where the potentials put them, and those tagged 2 moved as one body. A threshold shift is the vacuum step of a blank, which is the same stack with a layer of HfO₂, less this stack's. The learned potential is poor for open 4f shells, so it melted Lu in place of Yb, and only the DFT relaxation tells the two apart. There Yb is trivalent, with its 4f electrons held in the core, so their levels are left out of the gap. Our DFT code has no PAW file of Eu, Gd or Yb with 4f in the core, so VASP calculated these cells. The undoped ones are our DFT code's. The blank's layer has as many cations as this one. What HSE06 adds to the blank is taken from a blank with eight. No cell was tested for whether bonds still join the silica to the hafnia.", "check_against_measurements": "At this dose the method failed its check. With La, Al and Y, mean shifts from the blank were 0.165 V off, where predicting no shift gives 0.166, though the three came out in the measured order. From the stack with no layer, which wasn't the check's zero, they were 0.05 V off. The measured values were interpolated or scaled from other doses, and the other elements and quantities are unchecked at this one. No measured shift was compared for Yb. No measured shift was compared for Zr.", "limits": "There is no silicon channel, gate metal or fixed charge, and the layer was put at the interface by hand. The potentials have no explicit long-range electrostatics. PET-MAD's energies favour large dipoles more than r²SCAN's do, so it probably exaggerates differences between layers. The slab's free faces can set its gap. The melt's height is fixed by an assumed volume for each oxide, which the added thickness mostly repeats.", "note": "This is one small glass. Its step scatters from glass to glass by 0.6 to 1.2 V, depending on the layer, so only the mean of many is a prediction. A state's shares are of its weight inside VASP's PAW spheres, and another division would give other shares.", "zero_of_the_shifts": "The blank only adds HfO₂ to HfO₂, which should shift nothing, yet its vacuum step lies 0.21 ± 0.05 V from that of the stack with no layer, for an unknown cause. So the zero of these shifts is unsure by about that much, and those from the blank were mostly more negative than the measured ones. This layer's mean shift is negative from the blank and positive from the stack with no layer, so the calculation doesn't show which way it moves a threshold.", "threshold_shift_of_all_cells_V": {"mean": -0.121, "standard_error": 0.069, "cells": 128, "mean_from_the_stack_with_no_layer": 0.092}, "r2SCAN": {"vacuum_step_hafnia_less_silica_eV": -1.822, "slab_gap_eV": 4.002, "highest_filled_state_shares": {"O": 0.95, "Si": 0.0, "Hf": 0.03, "Yb": 0.01, "Zr": 0.01}, "lowest_empty_state_shares": {"O": 0.15, "Si": 0.0, "Hf": 0.85, "Yb": 0.0, "Zr": 0.0}, "threshold_shift_V": -0.134, "largest_force_left_eV_per_angstrom": 0.11, "dopants": {"Yb": {"effective_coordination_number": 5.92, "oxygen_bond_angstrom": 2.265, "share_of_its_oxygens_on_Si": 0.33, "share_of_its_oxygens_on_Hf": 0.83}, "Zr": {"effective_coordination_number": 5.28, "oxygen_bond_angstrom": 2.068, "share_of_its_oxygens_on_Si": 0.36, "share_of_its_oxygens_on_Hf": 0.64}}, "Si_O_Si_bridges": 42, "oxygens_on_one_Si": 11, "O_O_bonds": 0}, "structure_from_the_learned_potentials": {"cell_angstrom": [10.5, 10.5, 28.0], "elements": "O O O O O Si O Si O O O O Si O Si O Si O Si O O O O Si O Si Si Si O Si O O O Si O Si Si O Si Si O O Si O O Si O Si O O O O O O O Si Si O O O O Si O O O O O O Si O O Si O O O O Hf O Hf Hf Hf Hf O O O O O O O Hf O O O O O O Hf O Hf Hf O O O O O O Hf O O O O Hf O Hf O O O Hf O Hf O O O O Hf O O O O O Hf Hf Hf O O Hf Hf O O Hf O Hf Hf Hf O O Yb Yb O O O Zr O Zr O", "tags": "11101000101010011001111111101001000111111101001000110011101000000100001011211122222121222121112122121111212211212121222222112212221211111211211211111111111", "positions_angstrom": [[5.009, 1.086, 10.747], [2.316, 7.698, 10.012], [4.636, 5.06, 12.708], [7.817, 4.798, 8.16], [1.792, 1.889, 14.51], [1.522, 1.25, 6.409], [5.402, 3.393, 7.903], [4.64, 0.647, 6.54], [8.996, 2.615, 15.007], [2.52, 8.545, 5.589], [4.271, 4.662, 9.949], [1.077, 5.396, 6.89], [4.813, 10.486, 9.57], [9.558, 6.74, 8.121], [8.636, 4.002, 7.004], [0.887, 2.935, 9.896], [2.184, 7.187, 11.534], [3.071, 0.876, 6.295], [10.462, 2.067, 8.762], [7.58, 8.732, 13.805], [3.14, 7.986, 12.632], [7.544, 7.01, 9.575], [5.212, 2.312, 13.131], [8.793, 4.57, 11.887], [0.682, 1.232, 12.171], [1.804, 8.267, 13.599], [7.778, 9.774, 12.617], [1.106, 8.886, 6.306], [10.135, 3.573, 12.234], [4.436, 5.568, 5.908], [0.708, 10.421, 5.846], [3.22, 0.65, 12.603], [4.964, 9.688, 5.906], [10.241, 6.297, 6.702], [1.336, 2.779, 5.803], [8.214, 8.86, 15.348], [3.68, 4.622, 11.471], [7.736, 0.785, 12.891], [4.222, 1.768, 12.004], [0.074, 2.338, 11.173], [2.371, 5.58, 11.502], [9.211, 5.1, 10.387], [2.011, 4.146, 6.436], [9.56, 1.507, 10.044], [1.316, 8.785, 7.933], [4.153, 4.334, 8.388], [1.408, 9.815, 13.853], [5.995, 3.208, 6.379], [0.04, 7.7, 5.924], [4.352, 5.691, 7.529], [0.83, 7.591, 12.406], [1.9, 7.515, 14.999], [7.597, 3.036, 6.273], [9.241, 5.176, 6.034], [3.223, 10.08, 9.6], [1.775, 0.794, 13.31], [6.775, 8.085, 10.506], [9.753, 3.099, 7.745], [7.922, 9.118, 11.194], [5.626, 4.54, 5.514], [3.855, 8.33, 7.828], [4.02, 8.399, 6.198], [4.667, 7.1, 5.462], [5.421, 1.825, 5.774], [1.115, 1.322, 7.954], [5.799, 9.194, 9.768], [2.792, 3.655, 7.789], [5.012, 0.698, 8.124], [2.661, 8.774, 8.85], [3.067, 4.83, 5.394], [3.255, 3.058, 11.672], [8.626, 5.834, 9.09], [9.186, 7.585, 15.487], [5.86, 3.049, 18.383], [2.216, 1.901, 22.605], [2.374, 4.757, 15.082], [4.095, 9.299, 18.491], [6.011, 2.119, 15.427], [7.466, 8.299, 22.178], [2.214, 5.712, 21.082], [0.465, 8.3, 22.18], [0.466, 3.048, 22.18], [7.466, 6.826, 20.79], [0.89, 7.666, 17.617], [0.465, 9.55, 20.596], [9.037, 8.269, 18.469], [0.466, 1.577, 20.79], [5.717, 7.154, 22.604], [0.466, 4.3, 20.597], [5.701, 6.869, 17.016], [9.213, 9.593, 22.551], [4.28, 5.296, 16.734], [2.237, 5.324, 18.655], [7.084, 8.7, 16.529], [9.214, 1.901, 22.604], [0.644, 2.686, 16.751], [3.966, 8.298, 22.181], [7.464, 1.576, 20.79], [7.203, 2.618, 13.809], [5.715, 5.712, 21.082], [5.723, 6.956, 15.022], [2.158, 2.736, 18.79], [5.625, 5.492, 18.949], [6.053, 7.344, 11.716], [2.215, 7.152, 22.606], [7.526, 5.797, 17.144], [5.714, 0.463, 21.079], [9.215, 7.152, 22.605], [5.632, 0.221, 18.962], [3.715, 7.721, 17.31], [3.963, 4.298, 20.599], [0.323, 9.398, 18.493], [7.465, 9.549, 20.594], [2.296, 6.328, 16.509], [3.963, 9.548, 20.597], [3.933, 0.159, 16.983], [2.213, 9.594, 22.554], [2.215, 0.463, 21.081], [0.466, 6.827, 20.791], [9.215, 0.464, 21.079], [5.715, 1.903, 22.605], [5.715, 4.344, 22.556], [9.258, 0.218, 18.968], [9.345, 5.408, 18.985], [7.465, 3.048, 22.18], [3.966, 1.576, 20.791], [8.418, 5.769, 12.888], [3.965, 6.825, 20.794], [7.463, 4.299, 20.597], [2.212, 4.343, 22.557], [5.534, 1.484, 17.163], [9.216, 5.713, 21.081], [7.45, 9.609, 18.445], [0.53, 0.211, 16.99], [8.942, 10.272, 15.452], [2.209, 1.389, 17.29], [3.976, 4.14, 18.422], [9.215, 4.342, 22.553], [5.855, 8.242, 18.608], [9.296, 1.415, 16.616], [5.716, 9.594, 22.553], [0.462, 3.986, 18.4], [7.482, 4.319, 18.514], [3.965, 3.048, 22.181], [6.452, 4.403, 14.447], [9.008, 3.041, 18.065], [4.393, 3.806, 14.81], [0.596, 3.646, 14.808], [0.352, 5.235, 16.713], [7.59, 3.511, 12.016], [3.781, 2.738, 16.822], [6.379, 6.147, 13.359], [2.223, 10.396, 18.905], [9.494, 6.721, 17.233], [7.446, 0.815, 17.294]]}, "structure_after_r2SCAN": {"cell_angstrom": [10.5, 10.5, 28.0], "elements": "O O O O O Si O Si O O O O Si O Si O Si O Si O O O O Si O Si Si Si O Si O O O Si O Si Si O Si Si O O Si O O Si O Si O O O O O O O Si Si O O O O Si O O O O O O Si O O Si O O O O Hf O Hf Hf Hf Hf O O O O O O O Hf O O O O O O Hf O Hf Hf O O O O O O Hf O O O O Hf O Hf O O O Hf O Hf O O O O Hf O O O O O Hf Hf Hf O O Hf Hf O O Hf O Hf Hf Hf O O Yb Yb O O O Zr O Zr O", "tags": "11101000101010011001111111101001000111111101001000110011101000000100001011211122222121222121112122121111212211212121222222112212221211111211211211111111111", "positions_angstrom": [[5.067, 1.008, 10.707], [2.336, 7.624, 9.946], [4.599, 4.932, 12.645], [7.817, 4.798, 8.16], [1.924, 1.562, 14.577], [1.522, 1.25, 6.409], [5.402, 3.393, 7.903], [4.64, 0.647, 6.54], [9.042, 2.351, 14.809], [2.52, 8.545, 5.589], [4.296, 4.603, 9.947], [1.077, 5.396, 6.89], [4.811, 10.438, 9.527], [9.558, 6.74, 8.121], [8.636, 4.002, 7.004], [0.902, 2.938, 9.888], [2.157, 7.038, 11.426], [3.071, 0.876, 6.295], [10.462, 2.067, 8.762], [7.528, 8.516, 13.623], [3.106, 7.805, 12.546], [7.497, 6.947, 9.518], [5.254, 2.2, 13.043], [8.825, 4.52, 11.808], [0.772, 1.263, 12.222], [1.757, 8.059, 13.49], [7.727, 9.63, 12.504], [1.106, 8.886, 6.306], [10.181, 3.548, 12.221], [4.436, 5.568, 5.908], [0.708, 10.421, 5.846], [3.282, 0.494, 12.543], [4.964, 9.688, 5.906], [10.241, 6.297, 6.702], [1.336, 2.779, 5.803], [8.258, 8.571, 15.12], [3.641, 4.496, 11.423], [7.686, 0.63, 12.81], [4.248, 1.648, 11.944], [0.127, 2.306, 11.17], [2.321, 5.43, 11.397], [9.28, 5.083, 10.34], [2.011, 4.146, 6.436], [9.614, 1.46, 10.067], [1.316, 8.785, 7.933], [4.153, 4.334, 8.388], [1.386, 9.62, 13.701], [5.995, 3.208, 6.379], [0.04, 7.7, 5.924], [4.352, 5.691, 7.529], [0.787, 7.41, 12.287], [1.849, 7.28, 14.868], [7.597, 3.036, 6.273], [9.241, 5.176, 6.034], [3.209, 10.076, 9.608], [1.847, 0.596, 13.267], [6.702, 8.016, 10.407], [9.753, 3.099, 7.745], [7.864, 9.04, 11.06], [5.626, 4.54, 5.514], [3.855, 8.33, 7.828], [4.02, 8.399, 6.198], [4.667, 7.1, 5.462], [5.421, 1.825, 5.774], [1.115, 1.322, 7.954], [5.752, 9.118, 9.656], [2.792, 3.655, 7.789], [5.012, 0.698, 8.124], [2.661, 8.774, 8.85], [3.067, 4.83, 5.394], [3.249, 2.919, 11.625], [8.626, 5.834, 9.09], [9.234, 7.296, 15.208], [5.866, 2.709, 18.145], [2.243, 1.506, 22.291], [2.392, 4.497, 14.878], [4.104, 9.01, 18.187], [6.166, 1.993, 15.29], [7.493, 7.903, 21.864], [2.241, 5.317, 20.769], [0.493, 7.904, 21.867], [0.493, 2.653, 21.866], [7.493, 6.43, 20.476], [0.892, 7.298, 17.396], [0.492, 9.155, 20.282], [9.067, 7.951, 18.166], [0.493, 1.182, 20.477], [5.744, 6.758, 22.29], [0.493, 3.905, 20.284], [5.711, 6.542, 16.839], [9.241, 9.197, 22.238], [4.296, 4.991, 16.526], [2.24, 4.979, 18.389], [7.144, 8.369, 16.3], [9.242, 1.506, 22.29], [0.611, 2.366, 16.532], [3.993, 7.903, 21.868], [7.492, 1.18, 20.476], [7.272, 2.496, 13.662], [5.742, 5.317, 20.768], [5.631, 6.755, 14.872], [2.202, 2.405, 18.446], [5.659, 5.146, 18.674], [5.956, 7.273, 11.6], [2.242, 6.756, 22.293], [7.528, 5.463, 16.874], [5.742, 0.068, 20.766], [9.242, 6.756, 22.292], [5.65, -0.111, 18.669], [3.709, 7.392, 17.106], [3.99, 3.903, 20.285], [0.362, 9.062, 18.192], [7.492, 9.154, 20.281], [2.303, 6.038, 16.314], [3.991, 9.153, 20.283], [3.973, -0.146, 16.666], [2.24, 9.198, 22.241], [2.242, 0.068, 20.767], [0.493, 6.431, 20.478], [9.243, 0.068, 20.765], [5.742, 1.507, 22.291], [5.742, 3.949, 22.243], [9.295, -0.125, 18.664], [9.354, 5.054, 18.69], [7.492, 2.652, 21.867], [3.993, 1.181, 20.478], [8.375, 5.721, 12.765], [3.992, 6.429, 20.48], [7.49, 3.904, 20.284], [2.24, 3.948, 22.244], [5.573, 1.17, 16.897], [9.243, 5.317, 20.768], [7.475, 9.272, 18.158], [0.563, -0.112, 16.709], [8.985, 9.983, 15.198], [2.235, 1.085, 16.902], [3.982, 3.771, 18.148], [9.242, 3.946, 22.24], [5.861, 7.933, 18.342], [9.324, 1.088, 16.39], [5.743, 9.198, 22.24], [0.476, 3.649, 18.127], [7.491, 3.966, 18.222], [3.993, 2.652, 21.868], [6.509, 4.269, 14.262], [9.004, 2.696, 17.82], [4.457, 3.639, 14.663], [0.62, 3.388, 14.634], [0.344, 4.895, 16.431], [7.678, 3.396, 11.866], [3.84, 2.429, 16.546], [6.336, 6.038, 13.208], [2.255, 10.051, 18.593], [9.478, 6.387, 16.951], [7.467, 0.476, 17.033]]}, "run_times": ["melt and quench of 2 cells with the learned potential PET-MAD, 64 runs (155 atoms): 2,494 to 3,785 s each on 4 vCPUs (AMD EPYC, Intel Xeon).", "r²SCAN relaxation in VASP, 128 runs (155 atoms): 905 to 5,719 s each on 16 vCPUs (AMD EPYC, Intel Xeon).", "HSE06 single point in VASP, 4 runs (155 atoms): 1,157 to 1,692 s each on 16 vCPUs (AMD EPYC, Intel Xeon)."]}